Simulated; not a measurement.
{"formula": "TlGeSbO4", "space_group": "P2_1/m", "property": "band gap", "method": {"name": "HSE06, without phonons or spin–orbit coupling, but for the values that name the coupling", "program": "dft", "known_error": "In our tests on 31 oxides and halides of Zn, Cd, Ga, In, Ge, Sn or Sb, HSE06's gap was nearly always narrower than the measured one, by 0.55 eV on average."}, "notes": ["HSE06's band edges were sought on its k-mesh, at points where the ground state's bands lie at or near their edges, and where its own levels pointed to a narrower gap. So a place that symmetry doesn't fix is usually taken from those bands, and is only rough.", "The change that spin–orbit coupling makes to the gap is from HSE06 made self-consistent with it.", "Coordinates of k are in the reciprocal axes of the conventional cell."], "caution": "The crystal's structure or ground state is in some doubt; see the notes after the results.", "structure": {"cell": {"a": 5.777, "b": 5.661, "c": 8.534, "beta": 121.47}, "sites": [["Tl", "2e", 0.0899, 0.25, -0.0689], ["Ge", "2e", 0.784, 0.25, 0.2734], ["Sb", "2e", 0.3722, 0.25, 0.6129], ["O", "2e", 1.005, 0.25, 0.1984], ["O", "2e", 0.9783, 0.25, 0.5197], ["O", "4f", 0.438, 0.5024, 0.7927]], "relaxed_in": "r²SCAN+rVV10", "starting_structure": "a calculated one from the Alexandria database"}, "values": {"band_gap_eV": 3.77, "gap_type": "indirect", "valence_top_at": "zone-boundary point k = (0.5, 0.5, −0.5)", "conduction_bottom_at": "near k = (0.43, 0.26, −0.81)", "least_direct_gap_eV": 4.01, "least_direct_gap_at": "near k = (0.37, 0.39, −0.6)", "band_gap_with_spin_orbit_eV": 3.7, "least_direct_gap_with_spin_orbit_eV": 3.9}, "ground_state": {"method": "r²SCAN+rVV10", "program": "dft", "energy_above_hull_meV_per_atom": 89, "band_gap_eV": 3.05, "band_gap_with_spin_orbit_eV": 2.98, "magnetic_order": "none"}, "notes_on_the_results": {"notes": ["The remaining notes are on the crystal's structure and ground state.", "The crystal's relaxation moved far from the starting structure."]}, "run_times": {"this_property": ["HSE06 single point with band energies, 2 runs (14 atoms): 11 s (24 k-points, bands at 10 k-points) and 14 s (18 k-points, bands at 4 k-points) on 16 vCPUs.", "HSE06+SOC single point with band energies (14 atoms, 18 k-points, bands at 4 k-points): 50 s on 16 vCPUs (AMD EPYC).", "Together these used 20 vCPU-minutes."]}}